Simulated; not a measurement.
{"formula": "MnCr2O4", "space_group": "Fd-3m", "property": "magnetic ground state among collinear orders", "method": {"name": "r²SCAN+U (U = 1.7 eV on Mn and 1 eV on Cr)", "program": "dft", "known_error": "On oxides and halides with a U in our tests, it told rightly whether a magnet has a net moment or is an antiferromagnet in 158 of 184, missed measured ordered moments by 0.3 μB on average, and gave an order to 10 of 11 that really have none."}, "notes": ["The moments are spins alone, and a site's is that within a sphere whose radius is about 0.4 of its atom's shortest bond.", "In our tests on oxides, the gap in r²SCAN with a U missed measured ones by 0.5 eV on average, and was about as often too wide as too narrow."], "caution": "Some of these results are doubtful; see the notes after them.", "values": {"magnetic_order": "ferrimagnetic", "kind_of_order_is_decided_in_this_method": true, "net_moment_μB_per_formula_unit": 1.0, "magnetisation_T": 0.15, "site_moments_μB": {"Mn": -4.02, "Cr": 2.44}, "list_of_orders": [{"order": "the ground state's order (spins opposed in none of the Cr–Cr pairs at 3.00 Å, all of the Cr–Mn pairs at 3.51 Å and none of the Mn–Mn pairs at 3.67 Å)", "energy_meV_per_magnetic_atom": -24}, {"order": "spins opposed in half of the Cr–Cr pairs at 3.00 Å, 3/4 of the Cr–Mn pairs at 3.51 Å and none of the Mn–Mn pairs at 3.67 Å", "energy_meV_per_magnetic_atom": -22}, {"order": "spins opposed in 2/3 of the Cr–Cr pairs at 3.00 Å, half of the Cr–Mn pairs at 3.51 Å and all of the Mn–Mn pairs at 3.67 Å", "energy_meV_per_magnetic_atom": -21}, {"order": "parallel spins", "energy_meV_per_magnetic_atom": 0}]}, "measured": ["The measured magnetic order is ferrimagnetic, in an incommensurate, transverse conical pattern, at 1.6 K, by neutron diffraction, on a powder (Pardo-Sainz et al., Physical Review B, 2023).", "The measured net moment is about 1.1 μB per formula unit, in a non-collinear spiral order, at 5 K, from magnetisation curves, on a powder (Tobia et al., arXiv:1411.2461, 2014).", "A real order can be non-collinear, or repeat over a longer distance than any of the few arrangements that are calculated.", "A measured moment includes the orbital part, which a calculation without spin–orbit coupling leaves out.", "Measured: saturation moment per atom 0.171 μB (spinel, 4 K).", "Measured: saturation moment per atom 0.176 μB.", "Measured: saturation moment per atom 0.171 μB (spinel).", "Measured: saturation moment per atom 0.166 μB (spinel)."], "structure": {"origin_choice": 2, "cell": {"a": 8.45}, "sites": [["Mn", "8a", 0.125, 0.125, 0.125], ["Cr", "16d", 0.5, 0.5, 0.5], ["O", "32e", 0.2641, 0.2641, 0.2641]], "relaxed_in": "r²SCAN+U (U = 1.7 eV on Mn and 1 eV on Cr)", "starting_structure": "a measured one from the Crystallography Open Database"}, "ground_state": {"method": "r²SCAN+U", "program": "dft", "energy_above_hull_meV_per_atom": 0}, "notes_on_the_results": {"notes": ["By their coarse meshes of k-points, the list's energies can be several meV off.", "The lowest calculated mixture of competing phases rests on the fitted energy of Cr, with which that metal's compounds are usually off by 0.1 eV for each of its atoms, and seldom by over 0.3. Alloys and other metal-rich compounds of Cr are left out in r²SCAN+U, and one of them might lower the mixture.", "Spins are parallel out to 2.99 Å, and opposed in all of the Cr–Mn pairs at 3.50 Å and in none of the Mn–Mn pairs at 3.66 Å.", "This is the lowest state found from ten collinear starts. The list's distances and energies, per Mn or Cr atom, are from rougher runs with fewer k-points, on the structure relaxed from parallel spins. With the two compared states relaxed and with the full k-points, this state lies 25 meV per Mn or Cr atom below parallel spins. The list leaves out further states, from −20 up."]}}